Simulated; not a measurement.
{"formula": "W2Te3Se", "space_group": "P-6m2", "property": "band gap", "method": {"name": "HSE06, without phonons or spin–orbit coupling, but for the values that name the coupling", "program": "dft", "known_error": "In our tests on 27 semiconductors to which it gave under 1 eV, HSE06 missed the measured gap by 0.2 eV on average."}, "notes": ["The change that spin–orbit coupling makes to the gap is from HSE06 made self-consistent with it.", "The gap with the coupling is the one to compare with measurement.", "In our tests on 16 gaps under 4 eV, HSE06 with the coupling was 0.2 eV narrower than measured on average, and it can be 1 eV narrower in an ionic crystal.", "The remaining notes are on the crystal's structure and ground state.", "The ground state's two gaps alone don't show whether spin–orbit coupling has inverted the bands."], "caution": "Some of these results are doubtful; see the notes after them.", "values": {"band_gap_eV": 0.57, "gap_type": "direct", "valence_top_at": "K", "conduction_bottom_at": "K", "least_direct_gap_eV": 0.57, "band_gap_with_spin_orbit_eV": 0.29, "least_direct_gap_with_spin_orbit_eV": 0.29}, "structure": {"cell": {"a": 3.473, "c": 27.937}, "sites": [["W", "1a", 0, 0, 0], ["W", "1b", 0, 0, 0.5], ["W", "2h", "1/3", "2/3", 0.2433], ["Te", "2g", 0, 0, 0.1779], ["Te", "2g", 0, 0, 0.3086], ["Te", "2h", "1/3", "2/3", 0.4347], ["Se", "2h", "1/3", "2/3", 0.0576]], "relaxed_in": "r²SCAN+rVV10", "starting_structure": "a calculated one from the Alexandria database"}, "ground_state": {"method": "r²SCAN+rVV10", "program": "dft", "energy_above_hull_meV_per_atom": 49, "band_gap_eV": 0.34, "band_gap_with_spin_orbit_eV": 0.14, "magnetic_order": "none"}, "notes_on_the_results": {"notes": ["In so narrow a gap the coupling may have inverted the bands, which this calculation doesn't check.", "The remaining notes are on the crystal's structure and ground state.", "Another structure of this formula, one from OQMD in space group Pm, lies 32 meV per atom below the crystal."]}, "run_times": {"this_property": ["HSE06 single point with band energies, 2 runs (12 atoms): 39 s (49 k-points, bands at 5 k-points) and 49 s (64 k-points, bands at 4 k-points) on 16 vCPUs (AMD EPYC).", "HSE06 single point, 2 runs (12 atoms): 26 s (49 k-points) and 28 s (64 k-points) on 16 vCPUs (AMD EPYC).", "HSE06+SOC single point with band energies, 2 runs (12 atoms, 49 k-points): 1.9 min (bands at 1 k-point) and 4.7 min (bands at 3 k-points) on 32 vCPUs (AMD EPYC).", "Together these used 4.2 vCPU-hours."]}}